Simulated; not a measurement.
{"formula": "YNbO4", "space_group": "I4_1/a", "property": "point defect", "of": {"defect": "W on Nb's site"}, "method": {"name": "DD-RSH-CAM supercell at one k-point, with the atoms held where r²SCAN left them after a search in PBEsol, and corrected for its size, with a higher spin's energy counted from its closed shell's by a second code", "program": "VASP 6.6.1, with our DFT code for the band gap and the permittivities, our DFT code for the energy of a higher spin against its closed shell, and pydefect 0.10.1 for the correction", "known_error": "Seventeen donors' levels were 0.19 eV from measured ones on average, but the six deeper than 0.1 eV were 0.4 off and the worst 1.7. None of those checks against measurement had a state whose energy was counted from its closed shell's by a second code, as one is here."}, "notes": ["Charges from +1 to −1 were calculated, in a supercell of 60 atoms whose images lie 9.9 Å apart. There, at one mean-value k-point, away from Γ, VASP relaxed nine defect structures with PBEsol, and then, with r²SCAN, the best at each charge that the defect held. A relaxation stops, often at its first step in the second functional, once it is predicted to gain under 4 meV more in the first or 8 meV in the second, and that gain is counted. One that runs out of steps may have up to 50 meV left. The size correction (after Kumagai and Oba) uses a static permittivity of 14 to 21 by axis.", "VASP then ran DD-RSH-CAM on three of the defect's structures and on the perfect cell, with the atoms held. Those are the states that were stable in r²SCAN or might become so, and the hybrid hasn't tested any other charge. The valence-band top is the perfect cell's highest level, moved by r²SCAN's step from its k-point to the true top, and the gap of 6.6 eV is DD-RSH-CAM's by our DFT code. DD-RSH-CAM's share of exact exchange falls from 100% at short range to 23% at long range, which is the inverse of the crystal's electronic permittivity, and is half way between at 0.3 Å. Where a band edge is made of d levels whose shell isn't full, DD-RSH-CAM's gap can be far too wide: by 1 to 3 eV in the monoxides from MnO to NiO (Liu et al., 2020, J. Phys.: Condens. Matter 32, 015502). In our tests it is 0.7 eV too wide in TiO₂, whose shell is empty, and in LiCoO₂, whose cobalt has no moment, it is 6.5 eV where HSE06 gives 4.2.", "Where W has a partly filled d or f shell, its levels are less sure, since its structures and spins are r²SCAN's, and a hybrid too can misplace such a shell.", "The remaining notes are on the crystal's structure and ground state.", "A measured crystal that otherwise matches it is reported with a distortion to a lower symmetry, which the calculated one lacks.", "In a wide-gap oxide of Ti, V, Nb, Ta, Mo or W, the gap in r²SCAN is typically 0 to 15% below the measured edge of absorption, by our tests."], "caution": "Some of these results are doubtful; see the notes after them.", "structure": {"origin_choice": 2, "cell": {"a": 5.198, "c": 10.983}, "sites": [["Y", "4a", 0, 0.25, 0.125], ["Nb", "4b", 0, 0.25, 0.625], ["O", "16f", 0.1774, 0, 0.2853]], "relaxed_in": "r²SCAN", "starting_structure": "a calculated one from the Materials Project"}, "values": {"host_band_gap_eV": 6.63, "stable_charges": [1, 0, -1], "transition_levels": [{"charges": "+1/0", "above_valence_band_eV": 4.45, "below_conduction_band_eV": 2.18}, {"charges": "0/-1", "above_valence_band_eV": 5.33, "below_conduction_band_eV": 1.3}]}, "ground_state": {"method": "r²SCAN", "program": "our DFT code", "energy_above_hull_meV_per_atom": 0, "magnetic_order": "none"}, "notes_on_the_results": {"notes": ["As the Fermi level rises through the gap, the defect's charge goes from +1 to 0, then −1. (+1/0) lies 4.45 eV above the valence-band top and 2.18 eV below the conduction-band bottom. (0/−1) lies 5.33 eV above the valence-band top and 1.30 eV below the conduction-band bottom.", "At a charge of +1, it has 4 O at 1.81 Å, where Nb had 4 O at 1.87 Å. At a charge of 0, with one unpaired electron and 87% of the atoms' spin on one W, it has 4 O at 1.86 to 1.89 Å, where Nb had 4 O at 1.87 Å. At a charge of −1, with two unpaired electrons and 78% of the atoms' spin on one Nb and one W, it has 4 O at 1.86 to 1.91 Å, where Nb had 4 O at 1.87 Å, and lies 0.3 Å off the site.", "Where a closed shell's last filled and first empty orbitals lay close in energy and were at least partly localised, our DFT code relaxed it in r²SCAN both without spin and as a triplet. For the charge of −1, where they lay 0.18 eV apart, the triplet was then relaxed in VASP too, and there it lies 0.42 eV lower than the closed shell, and so takes its place. Our DFT code then ran DD-RSH-CAM on both spins, each held at its own structure in r²SCAN. The higher spin's energy is VASP's for the closed shell plus our DFT code's difference, and its atoms' spins are our DFT code's, by Hirshfeld's partition. In DD-RSH-CAM the triplet at −1 is 1.22 eV lower than the closed shell, and takes its place. No state with opposed spins and no net moment was sought.", "At a charge of −1, DD-RSH-CAM leaves a force of 0.8 eV/Å, net of any in the perfect cell, on an atom, so that state might gain up to some tenths of an eV by relaxing.", "Each charge's spin was chosen in PBEsol, unless a triplet was run as above, and at a k-point that splits degenerate levels, so a higher one may be the true one. Only the nearest neighbours are listed, so longer bonds may be left out.", "In the study in r²SCAN, the last electron at a charge of −1 is bound hardly more deeply, if at all, than one that traps itself in the perfect crystal, which gains 0.70 eV with its self-interaction avoided. So it may belong or pass to the host, and that charge may not be stable.", "Another form of this crystal is 3 meV per atom lower, so this one may be unstable to a distortion that this supercell can't hold."]}, "run_times": {"this_property": ["Our DFT code, r²SCAN DFPT permittivity and Born charges with their ground state (12 atoms, 75 k-points, further k-points of its own for the field's response): 7 s on 16 vCPUs (AMD EPYC).", "Our DFT code, RPA@r²SCAN dielectric matrix at one q-point with its ground state (12 atoms, 9 k-points, 1,332 empty bands, 150 eV screening cutoff): 19 s on 16 vCPUs (AMD EPYC).", "Our DFT code, DD-RSH-CAM single point (12 atoms, 32 k-points): 12 s on 16 vCPUs (AMD EPYC).", "Our DFT code, DD-RSH-CAM's screened stand-in single point with band energies (12 atoms, 32 k-points, bands at 3 k-points): 31 s on 16 vCPUs (AMD EPYC).", "Our DFT code, r²SCAN single point (12 atoms, 75 k-points): 5 s on 4 vCPUs (AMD EPYC).", "Our DFT code, HSE06 single point with band energies (12 atoms, 32 k-points, bands at 3 k-points): 29 s on 16 vCPUs (AMD EPYC).", "Our DFT code, r²SCAN single point with band energies (12 atoms, 128 k-points, bands at 4 k-points): 8 s on 4 vCPUs (AMD EPYC).", "Our DFT code, r²SCAN DFPT Γ-point phonons, permittivity and Born charges with their ground state (12 atoms, 75 k-points, further k-points of its own for the field's response): 14 s on 16 vCPUs (AMD EPYC).", "pydefect, finite-size charge corrections, 13 runs: 2 to 3 s each on 4 vCPUs, summing to 29 s.", "Our DFT code, r²SCAN relaxation of a supercell's atoms, to compare its spins, 2 runs (60 atoms, 1 k-point): 2.3 min (6 steps) and 8.6 min (spin-polarised, 8 steps) on 4 vCPUs (Intel Xeon).", "Our DFT code, DD-RSH-CAM single point of a supercell, to compare its spins, 2 runs (60 atoms, 1 k-point): 9.2 min and 24 min (spin-polarised) on 4 vCPUs (Intel Xeon).", "Its runs, timed or not, include those on the perfect crystal, and the semilocal search for the defect's structures."]}}